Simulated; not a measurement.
{"title": "N₂H₄(g) → NH₂* + NH₂*, at two bonded surface atoms (bare In and bare N) on InN(11-20)", "sort": "dissociative adsorption", "process": "epitaxy on InN from the vapour, or its doping, pretreatment or contamination", "equation": "N₂H₄(g) → NH₂* + NH₂*", "surface": "InN(11-20): the unreconstructed a-plane. It is clean. The site is two bonded surface atoms (In and N), which are bare. In the equation, * marks a group on the surface.", "molecules": ["hydrazine"], "series": [{"series": "dissociative adsorption, as the crystal changes (reaction: N₂H₄(g) → NH₂* + NH₂*; face: (11-20); cover of the other sites: none; site: two bonded surface atoms)", "what_changes": "the crystal", "here": "InN, at two bonded surface atoms (bare In and bare N)"}, {"series": "dissociative adsorption, as the reaction changes (crystal: InN; face: (11-20); cover of the other sites: none; at two bonded surface atoms (bare In and bare N))", "what_changes": "the reaction", "here": "N₂H₄(g) → NH₂* + NH₂*"}, {"series": "dissociative adsorption, as the face changes (reaction: N₂H₄(g) → NH₂* + NH₂*; crystal: InN; cover of the other sites: none)", "what_changes": "the face", "here": "(11-20), at two bonded surface atoms (bare In and bare N)"}], "method": {"slab": "The slab has 5 atomic layers, and was built at the bulk's r²SCAN+rVV10 lattice constants. Its lowest layer is held, as is the underside's ending of H. The top's reconstruction and cover were chosen, and weren't tested against others. For this record DFT relaxed all but the 32 held atoms of the slab's 96 (In₄₀N₄₀H₁₆), in a periodic cell of 12.25 by 11.41 Å at 90° (1.40 nm²) that is 25 Å high.", "dft": "Plane-wave PAW DFT in our DFT code, with a cutoff of 510 eV (around which the plane waves fade out), a 2×2 mesh of k-points shifted from Γ by 0.5 and 0.5 of a step, Gaussian smearing of 0.02 eV and a dipole correction. Each gas is one molecule in a box, at the same cutoff. Structures were converged on r²SCAN+rVV10's own forces, to 0.03 eV/Å unless a doubt says otherwise, by our optimiser, in which a learned potential only chooses the next point. Each energy is then a single point with a search for lower electronic states, magnetic ones included. The values in HSE06-D3(BJ), rev-vdW-DF2 and RPBE are such single points on r²SCAN+rVV10's structures, and not those methods' own minima or saddles. RPBE has no dispersion term, so can put a state that dispersion binds, as it does a large adsorbed molecule, far too high.", "search": "Paths were searched with the potential PET-MAD (PET-MAD-S 1.6, learned from r²SCAN without spin), with D3(BJ) added. From 2 choices of reacting atoms it relaxed 104 poses with the bonds half made, tried to climb from 15 of them to saddles, and drove the bonds from 10 other starts, and found 12 paths, repeats included. The choices were of these sorts: NH₂ goes to the In atom and NH₂ to the N atom; NH₂ goes to the N atom and NH₂ to the In atom. 4 of the lowest paths were then tried in DFT. The record gives one that runs downhill from the gas if there is one, and otherwise the lowest, preferring those without side reactions. Each saddle has a negative curvature in DFT, and was followed down on both sides. A lower path, or another reaction altogether, may exist. Any barrier between the gas and the path's start wasn't searched for in DFT.", "zero_point_terms": "They are harmonic, from the vibrations of 12 atoms at and around the reacting bonds, with all the others held. Each is for r²SCAN+rVV10's own states, and needn't suit a method whose value is between others.", "warnings": "The optimiser's points go through the program's interface for dynamics, which can warn of a trajectory's energy whenever the search jumps to an unrelated structure. A real change of electronic state at a given structure shows against its single point, and is then listed as a doubt."}, "known_errors": ["This sort of step missed our check against measurements. Against 3 measured activation energies of hydrides' and HCl's sticking on Si(001) and Ge(001), with zero-point terms added and the lowest of our mechanisms for each, r²SCAN+rVV10 was off by 0.33 eV on average (98% of their mean size), and too low in each. On the same structures the error was 0.26 eV (77%) in HSE06-D3(BJ), 0.21 eV (62%) in rev-vdW-DF2, 0.19 eV (57%) in RPBE. An apparent activation energy of sticking is only a rough measure of the saddle's energy from the gas.", "In 94 random steps of this kind, a second search with two to four times the tries found a path more than 0.1 eV lower, or one with no barrier, in 6, where barriers averaged 1.0 eV. Six slower ones hadn't ended, and neither search can find a mechanism that wasn't among its routes.", "On our structures, mostly of non-metals, VASP's single points repeated 133 of r²SCAN+rVV10's barriers to 0.008 eV on average (1% of their mean size), and 159 reaction energies to 0.012 eV (1%). A finer k-mesh moved such values by under 0.01 eV on average (under 1%), and by 0.17 eV at most.", "Energies are electronic ones, extrapolated to no smearing, with no zero-point, thermal or entropy terms and no spin–orbit coupling. They hold for this slab and coverage, and the slab's size wasn't varied for this case."], "doubts": ["Some of these results are doubtful; see the notes after them."], "reacting_bonds": {"site_and_mechanism": "NH₂ goes to the N atom and NH₂ to the In atom", "bonds_to_form": ["N97–N7", "N98–In10"], "bonds_to_break": ["N97–N98"]}, "outcome": "Two saddles were found on the path.", "values": [{"quantity": "barrier", "definition": "The energy of saddle 2 less that of the adsorbed complex. It's the path's largest rise from a minimum to a later saddle. The path itself starts 0.42 eV above the latter, and no barrier between those two was calculated.", "eV": {"r²SCAN+rVV10": 3.43, "HSE06-D3(BJ)": 3.77, "rev-vdW-DF2": 3.02, "RPBE": 3.04}, "agreement": "The slab's 3 methods with dispersion span 0.75 eV, or 22% of r²SCAN+rVV10's value.", "zero_point_term_to_add_eV": {"r²SCAN+rVV10": -0.07}}, {"quantity": "saddle's energy from the gas", "definition": "The energy of saddle 2 less that of the reactants apart. It's negative where the saddle lies below the gas's level.", "eV": {"r²SCAN+rVV10": 1.37, "HSE06-D3(BJ)": 1.78, "rev-vdW-DF2": 1.17, "RPBE": 1.99}, "agreement": "The slab's 3 methods with dispersion agree on the sign, and span 0.61 eV, or 45% of r²SCAN+rVV10's value. RPBE, without dispersion, has the same sign as r²SCAN+rVV10.", "zero_point_term_to_add_eV": {"r²SCAN+rVV10": -0.02}}, {"quantity": "reverse barrier", "definition": "The energy of saddle 2 less that of the path's end. It's the largest such rise on the way back from the path's end.", "eV": {"r²SCAN+rVV10": 3.06, "HSE06-D3(BJ)": 3.35, "rev-vdW-DF2": 2.67, "RPBE": 2.82}, "agreement": "The slab's 3 methods with dispersion span 0.68 eV, or 22% of r²SCAN+rVV10's value.", "zero_point_term_to_add_eV": {"r²SCAN+rVV10": -0.03}}, {"quantity": "adsorption energy", "definition": "The energy of the adsorbed complex less that of the reactants apart. It's negative where the gas binds, before it reacts. Only places near the reacting sites were searched.", "eV": {"r²SCAN+rVV10": -2.06, "HSE06-D3(BJ)": -1.99, "rev-vdW-DF2": -1.85, "RPBE": -1.05}, "agreement": "The slab's 3 methods with dispersion agree on the sign, and span 0.21 eV, or 10% of r²SCAN+rVV10's value. RPBE, without dispersion, has the same sign as r²SCAN+rVV10.", "zero_point_term_to_add_eV": {"r²SCAN+rVV10": 0.05}}, {"quantity": "reaction energy", "definition": "The energy of the path's end less that of the reactants apart. It's negative where the step releases energy. The product is the minimum in which this path ends, and may not be the lowest.", "eV": {"r²SCAN+rVV10": -1.69, "HSE06-D3(BJ)": -1.57, "rev-vdW-DF2": -1.5, "RPBE": -0.83}, "agreement": "The slab's 3 methods with dispersion agree on the sign, and span 0.19 eV, or 11% of r²SCAN+rVV10's value. RPBE, without dispersion, has the same sign as r²SCAN+rVV10.", "zero_point_term_to_add_eV": {"r²SCAN+rVV10": 0.01}}], "rate_constants": {"about": "log₁₀ of rates in s⁻¹ over one saddle at one site, by harmonic transition-state theory. Each takes its method's energies, and r²SCAN+rVV10's quantum vibrations of the atoms that the zero-point terms cover, with those under 50 cm⁻¹ raised to that. The spread is that of the methods with dispersion. It isn't the whole error, since tunnelling, other paths, anharmonic motion and the other atoms' entropy are left out. None is given where a barrier is too low for the theory, or from a molecule that the method binds by under 3kT. They haven't been checked against measurements, and aren't rates of growth or etching.", "tables": [{"of": "From the gas over saddle 2. It's for a free site and an ideal gas at 1 Torr, and holds while adsorbed molecules mostly desorb again. None is given where they would mostly fill the site.", "rates": [{"celsius": 550, "log10_per_second": {"r²SCAN+rVV10": null, "HSE06-D3(BJ)": -9.0, "rev-vdW-DF2": -5.3, "RPBE": -10.3}}, {"celsius": 700, "log10_per_second": {"r²SCAN+rVV10": -5.2, "HSE06-D3(BJ)": -7.3, "rev-vdW-DF2": -4.1, "RPBE": -8.4}, "spread_in_decades": 3.2}]}, {"of": "From the adsorbed complex over saddle 2. The molecule can desorb instead, so this doesn't rank gases by how readily they react.", "rates": [{"celsius": 400, "log10_per_second": {"r²SCAN+rVV10": -11.2, "HSE06-D3(BJ)": -13.8, "rev-vdW-DF2": -8.2, "RPBE": -8.3}, "spread_in_decades": 5.6}, {"celsius": 550, "log10_per_second": {"r²SCAN+rVV10": -6.5, "HSE06-D3(BJ)": -8.6, "rev-vdW-DF2": -4.0, "RPBE": -4.2}, "spread_in_decades": 4.6}, {"celsius": 700, "log10_per_second": {"r²SCAN+rVV10": -3.3, "HSE06-D3(BJ)": -5.1, "rev-vdW-DF2": -1.2, "RPBE": -1.3}, "spread_in_decades": 3.9}]}, {"of": "Backwards from the path's end over saddle 2.", "rates": [{"celsius": 400, "log10_per_second": {"r²SCAN+rVV10": -9.5, "HSE06-D3(BJ)": -11.7, "rev-vdW-DF2": -6.6, "RPBE": -7.7}, "spread_in_decades": 5.1}, {"celsius": 550, "log10_per_second": {"r²SCAN+rVV10": -5.4, "HSE06-D3(BJ)": -7.2, "rev-vdW-DF2": -3.0, "RPBE": -3.9}, "spread_in_decades": 4.2}, {"celsius": 700, "log10_per_second": {"r²SCAN+rVV10": -2.5, "HSE06-D3(BJ)": -4.1, "rev-vdW-DF2": -0.5, "RPBE": -1.3}, "spread_in_decades": 3.6}]}]}, "notes": ["Where two minima follow each other on the path, the saddle between them wasn't located. They can differ in conformation or in bonding."], "states": {"about": "All of these are r²SCAN+rVV10's, unless a key names another method. An atom's number is its place in the cell, and a bonded neighbour is any atom within about 1.3 times the sum of the covalent radii, which at a saddle can be a mere contact. Energies count from the surface before the step, with any arriving gas far away. An imaginary wavenumber is from DFT's curvature along a direction that the optimiser's model gave, so its size is a lower limit. Stiff vibrations are the harmonic ones above 1300 cm⁻¹, of the atoms around the reacting bonds alone. A slab's gap and edges are those of the whole thin slab at its k-points, surface states and underside included, so they aren't the material's own. Those points omit Γ, so they can overstate even the slab's gap, and serve only to compare states. Where a molecule has no bound empty level, its LUMO is a state of its box. The dipole is the whole cell's, and is positive where its positive end is on top.", "in_order": [{"state": "the surface before the step", "is": "a minimum", "bonded_neighbours_Å": {"N7": "In5 2.06, In10 2.08, In25 2.14", "In10": "N12 2.06, N7 2.08, N24 2.14"}, "bader_charges_e": {"N7": -1.43, "In10": 1.43}, "gap_eV": {"r²SCAN+rVV10": 1.49, "HSE06-D3(BJ)": 2.12}, "band_edges_from_the_vacuum_eV": {"r²SCAN+rVV10": {"highest_filled": -5.57, "lowest_empty": -4.07}, "HSE06-D3(BJ)": {"highest_filled": -5.9, "lowest_empty": -3.78}}, "dipole_e_Å": 0.39}, {"state": "the arriving gas", "is": "a molecule of N₂H₄", "lengths_Å": {"N97–N98": 1.43}, "stiff_vibrations_per_cm": [1306, 1338, 1673, 1688, 3439, 3452, 3548, 3554], "bonded_neighbours_Å": {"N97": "H101 1.01, H102 1.02, N98 1.43", "N98": "H99 1.01, H100 1.02, N97 1.43"}, "bader_charges_e": {"N97": -0.69, "N98": -0.69}, "homo_lumo_gap_eV": {"r²SCAN+rVV10": 5.76, "HSE06-D3(BJ)": 6.3}}, {"state": "the adsorbed complex", "is": "a minimum off the path, the lowest that was found with the gas whole, which may lie at another site", "energy_eV": -2.06, "lengths_Å": {"N97–N98": 1.46, "N98–In10": 2.45, "N97–In6": 2.47}, "stiff_vibrations_per_cm": [1403, 1430, 1587, 1677, 2493, 2645, 3478, 3502], "bonded_neighbours_Å": {"In6": "N8 2.10, N3 2.11, N20 2.16, N97 2.47", "In10": "N12 2.10, N7 2.11, N24 2.16, N98 2.45", "N97": "H101 1.02, H102 1.07, N98 1.46, In6 2.47", "N98": "H99 1.02, H100 1.06, N97 1.46, In10 2.45"}, "bader_charges_e": {"In6": 1.52, "In10": 1.53, "N97": -0.81, "N98": -0.81, "sum over the atoms from the gas": 0.08}, "gap_eV": {"r²SCAN+rVV10": 1.49, "HSE06-D3(BJ)": 2.13}, "dipole_e_Å": 0.96, "other_bonds_since_the_reactants": "In6–N97 formed"}, {"state": "the path's start", "is": "a minimum", "energy_eV": -1.64, "lengths_Å": {"N97–N7": 3.41, "N98–In10": 3.57, "N97–N98": 1.45}, "other_bonds_since_the_reactants": "In13–N98 formed"}, {"state": "saddle 1", "is": "a saddle", "energy_eV": 1.23, "lengths_Å": {"N97–N7": 1.61, "N98–In10": 3.74, "N97–N98": 1.44}, "angles_deg": {"N98–N97–N7": 109, "N97–N98–In10": 78}, "imaginary_wavenumber_per_cm": 310, "stiff_vibrations_per_cm": [1456, 1599, 1661, 2361, 3401, 3425, 3517], "bonded_neighbours_Å": {"N7": "N97 1.61, In25 2.25, In10 2.44, In5 2.61", "In10": "N12 2.06, N24 2.20, N7 2.44", "N97": "H101 1.02, H102 1.08, N98 1.44, N7 1.61", "N98": "H100 1.02, H99 1.02, N97 1.44, In13 2.39"}, "bader_charges_e": {"N7": -0.9, "In10": 1.13, "N97": -0.51, "N98": -0.74, "sum over the atoms from the gas": 0.46}, "gap_eV": {"r²SCAN+rVV10": 1.02, "HSE06-D3(BJ)": 1.44}, "dipole_e_Å": 1.17, "other_bonds_since_the_reactants": "In13–N98 formed, and In5–N7 parted"}, {"state": "intermediate 1", "is": "a minimum", "energy_eV": 1.21, "lengths_Å": {"N97–N7": 1.48, "N98–In10": 3.82, "N97–N98": 1.47}, "other_bonds_since_the_reactants": "In13–N98 formed, and In5–N7 and N7–In10 parted"}, {"state": "intermediate 2", "is": "a minimum", "energy_eV": 1.04, "lengths_Å": {"N97–N7": 1.43, "N98–In10": 2.79, "N97–N98": 1.46}}, {"state": "saddle 2", "is": "a saddle", "energy_eV": 1.37, "lengths_Å": {"N97–N7": 1.32, "N98–In10": 2.28, "N97–N98": 1.83}, "angles_deg": {"N98–N97–N7": 104, "N97–N98–In10": 82}, "imaginary_wavenumber_per_cm": 374, "stiff_vibrations_per_cm": [1498, 1530, 2884, 3195, 3325, 3491], "bonded_neighbours_Å": {"N7": "N97 1.32, In25 2.23, In10 2.31, In5 2.44", "In10": "N12 2.06, N24 2.08, N98 2.28, N7 2.31", "N97": "H102 1.03, H101 1.05, N7 1.32, N98 1.83", "N98": "H99 1.02, H100 1.03, N97 1.83, In10 2.28"}, "bader_charges_e": {"N7": -0.82, "In10": 1.54, "N97": -0.46, "N98": -0.92, "sum over the atoms from the gas": 0.18}, "gap_eV": {"r²SCAN+rVV10": 0.45, "HSE06-D3(BJ)": 0.76}, "dipole_e_Å": 0.95}, {"state": "the path's end", "is": "a minimum", "energy_eV": -1.69, "lengths_Å": {"N97–N7": 1.46, "N98–In10": 2.09, "N97–N98": 3.06}, "stiff_vibrations_per_cm": [1545, 1630, 3294, 3428, 3443, 3547], "bonded_neighbours_Å": {"N7": "N97 1.46, In5 2.16, In25 2.16, In10 2.33", "In10": "N12 2.08, N98 2.09, N24 2.16, N7 2.33", "N97": "H101 1.02, H102 1.03, N7 1.46", "N98": "H99 1.02, H100 1.02, In10 2.09"}, "bader_charges_e": {"N7": -0.98, "In10": 1.56, "N97": -0.77, "N98": -1.25, "sum over the atoms from the gas": -0.55}, "gap_eV": {"r²SCAN+rVV10": 1.28, "HSE06-D3(BJ)": 1.94}, "dipole_e_Å": 0.53}]}, "structures": {"about": "Positions in Å of the reacting groups and the atoms that hold them, with the vacuum along +z. The slab is periodic in its plane, so two bonded atoms may be printed a cell apart. The minima and saddles are r²SCAN+rVV10's.", "the path's start": "In5 5.30 2.99 14.32; N7 5.12 5.04 14.52; In10 7.03 5.88 14.29; N12 7.12 7.92 14.54; In13 5.12 8.63 14.48; N24 8.21 5.03 12.75; In25 4.08 5.74 12.75; N97 2.76 6.81 16.22; N98 4.18 7.10 16.06; H99 4.60 7.29 16.96; H100 4.60 6.21 15.64; H101 2.57 6.58 17.18; H102 2.21 7.64 15.93", "saddle 1": "In5 5.36 3.25 14.33; N7 4.47 5.61 14.98; In10 6.82 5.78 14.35; N12 7.17 7.80 14.51; In13 5.30 8.71 14.34; N24 8.13 5.04 12.75; In25 4.03 5.78 12.78; N97 3.49 6.61 15.77; N98 4.25 7.73 16.25; H99 3.66 8.35 16.80; H100 5.01 7.36 16.82; H101 3.12 6.06 16.55; H102 2.65 7.06 15.25", "saddle 2": "In5 4.93 2.60 14.75; N7 5.08 5.02 14.47; In10 7.22 5.88 14.39; N12 7.19 7.93 14.56; In13 5.31 8.78 14.30; N24 8.17 5.03 12.74; In25 4.00 5.78 12.68; N97 4.94 5.34 15.75; N98 6.61 5.12 16.45; H99 6.73 5.55 17.37; H100 6.64 4.10 16.53; H101 4.38 4.66 16.32; H102 4.80 6.33 16.01", "the path's end": "In5 5.28 3.06 14.42; N7 5.09 5.21 14.43; In10 7.33 5.82 14.60; N12 7.24 7.90 14.52; In13 5.27 8.52 14.42; N24 8.15 5.02 12.77; In25 4.03 5.79 12.63; N97 4.66 6.10 15.50; N98 7.28 4.85 16.45; H99 7.90 5.26 17.14; H100 7.60 3.88 16.33; H101 3.68 5.95 15.73; H102 5.21 5.86 16.33"}, "notes_on_the_results": {"doubts": ["The path's start lies 0.42 eV above the adsorbed complex. No path up to it was converged, so a higher saddle may lie there. Or a much easier way may start from that complex."]}, "run_times": ["relaxations with the learned potential PET-MAD and D3(BJ) (96 atoms): 22 s on 8 vCPUs (Intel Xeon).", "search for the step's paths with the learned potential PET-MAD and D3(BJ) (102 atoms): 2,703 s on 16 vCPUs (AMD EPYC).", "r²SCAN+rVV10 relaxation in our DFT code, with the learned potential PET-MAD choosing the steps, 3 runs (96 to 102 atoms): 61 to 74 s each on 16 vCPUs (AMD EPYC).", "r²SCAN+rVV10 single point in our DFT code, with a search for lower electronic states, 9 runs (96 to 102 atoms): 110 to 436 s each on 16 vCPUs (AMD EPYC, AMD EPYC 9755, Intel Xeon).", "r²SCAN+rVV10 relaxation of a molecule in our DFT code, with the learned potential PET-MAD choosing the steps (6 atoms): 17 s on 8 vCPUs (AMD EPYC).", "r²SCAN+rVV10 single point of a molecule in our DFT code, with a search for lower electronic states (6 atoms): 16 s on 8 vCPUs (AMD EPYC).", "r²SCAN+rVV10 search for saddles and their ends in our DFT code, with the learned potential PET-MAD choosing the steps (102 atoms): 9,700 s on 16 vCPUs (AMD EPYC).", "rev-vdW-DF2 single point of a molecule in our DFT code, with a search for lower electronic states (6 atoms): 9 s on 8 vCPUs (AMD EPYC).", "RPBE single point of a molecule in our DFT code, with a search for lower electronic states (6 atoms): 6 s on 8 vCPUs (AMD EPYC).", "HSE06-D3(BJ) single point of a molecule in our DFT code, with a search for lower electronic states (6 atoms): 14 s on 8 vCPUs (AMD EPYC).", "rev-vdW-DF2 single point in our DFT code, with a search for lower electronic states (96 atoms): 205 s on 16 vCPUs (Intel Xeon).", "RPBE single point in our DFT code, with a search for lower electronic states (96 atoms): 72 s on 16 vCPUs (AMD EPYC).", "HSE06-D3(BJ) single point in our DFT code, with a search for lower electronic states (96 atoms): 626 s on 16 vCPUs (AMD EPYC).", "rev-vdW-DF2 single points on 4 structures in our DFT code, with a search for lower electronic states (102 atoms): 617 s on 16 vCPUs (AMD EPYC 9755).", "RPBE single points on 4 structures in our DFT code, with a search for lower electronic states (102 atoms): 443 s on 16 vCPUs (AMD EPYC).", "HSE06-D3(BJ) single points on 4 structures in our DFT code, with a search for lower electronic states (102 atoms): 86 s on one H100.", "r²SCAN+rVV10 force constants by finite differences in our DFT code, 5 runs (96 to 102 atoms): 477 to 2,426 s each on 16 vCPUs (AMD EPYC, Intel Xeon).", "r²SCAN+rVV10 force constants by finite differences in our DFT code (6 atoms): 58 s on 8 vCPUs (AMD EPYC)."]}